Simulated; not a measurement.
{"property": "adsorption energy", "adsorbate": "W(NtBu)2(NMe2)2", "adsorbate_name": "bis(tert-butylimido)bis(dimethylamido)tungsten", "adsorbate_formula": "C12H30N4W", "surface": "bare anatase TiO₂(101)", "series": ["Adsorption of compounds of W on bare anatase TiO₂(101), changing the ligands", "Adsorption of W(NtBu)2(NMe2)2 on bare oxides, changing the oxide"], "definition": "The energy of the slab with one adsorbate, less those of the relaxed clean slab and the free adsorbate, so that a negative one means binding. It has no zero-point, thermal or spin–orbit term.", "method": "Plane-wave PAW DFT, with a dipole correction and Gaussian smearing of 0.01 eV, extrapolated to none. r²SCAN+rVV10 relaxed the slabs at a cutoff of 570 eV with the Γ point. rev-vdW-DF2, RPBE-D3, HSE06-D3 and ωB97M-V are self-consistent single points on those structures, at 510 eV (570 for ωB97M-V). D3 is the dftd3 library's, with zero damping for RPBE and Becke–Johnson damping for HSE06. The free adsorbate is in a box, at Γ, relaxed from a conformer that the learned potential OrbMol chose. The DFT code's cutoffs are the middle of a smooth edge, and its single points have its search for lower electronic states. The slab's runs have no spin, and that with the adsorbate was tested for a magnetic state.", "slab": "The slab was cut from the bulk crystal, with 4 corrugated layers, of which the lowest is held. Its back is bare and relaxed. Its pattern was then repeated in a wider cell. Its cell has 160 O and 80 Ti, and one adsorbate on one side, which is 0.52 per nm².", "search": "The learned potential PET-MAD with D3 and another learned potential proposed poses from 240 starts and 48 further moves. DFT took a few steps in 10 trials, and went on to relax 5. The search was for the whole molecule, and didn't look for its reactions, whose products may lie much lower. Starts were put in contact, so a barrier may lie between the gas and a structure here.", "known_errors": "Against 25 measured energies of small molecules on bare MgO, TiO₂ and ZnO, r²SCAN+rVV10 passed our check. It missed them by 0.12 eV on average (20% of their mean), always binding too strongly, and changes between like cases by 0.08 eV (23%). The other methods' errors in the energies were 9% in rev-vdW-DF2, 17% in RPBE-D3, 24% in HSE06-D3 and 19% in ωB97M-V. None of those adsorbates had W, so this case counts as unchecked. In 76 adsorptions of molecules on silicon and, less often, its oxide and nitride, mostly weak ones, the mean differences from our values corrected to CCSD(T) were 8% (0.05 eV) for r²SCAN+rVV10, 10% for rev-vdW-DF2, 12% for ωB97M-V, 15% for RPBE-D3 and 17% for HSE06-D3. In 70 random cases, two searches that were at least as thorough as this one differed by over 0.05 eV in five (by up to 1.2 eV, or about 50%), and in a sixth only one of them found a minimum with the molecule whole. So a lower structure is missed in a few per cent or more. In 25 cases, 1.3 to 2 times the area moved the energy by 0.02 eV on average (1%), and 0.19 at most. In 27 cases on nine crystalline faces, a slab half as thick again moved it by 0.01 eV on average (1%) and 0.08 at most, but on rutile TiO₂(110) the thickness moved it by up to 0.3 eV (12%).", "adsorption_energy_eV": {"r²SCAN+rVV10": -2.1, "rev-vdW-DF2": -1.56, "RPBE-D3": -1.79, "HSE06-D3": -2.37, "ωB97M-V": -2.29}, "agreement": "The 5 functionals agree on the sign. They span 0.81 eV, or 39% of r²SCAN+rVV10's value.", "log10_of_the_desorption_rate_per_s": {"about": "Only an estimate, which takes the binding energy for the barrier. Its prefactor of 1e16 per second is assumed, and could be off by two or three powers of ten. Each 0.1 eV of error in the energy is about another, and r²SCAN+rVV10 mostly binds too strongly, so the true rate is probably higher, and may lie outside the range. A reaction may come first.", "150 °C": {"r²SCAN+rVV10": -9, "range_over_the_functionals": [-12, -3]}, "300 °C": {"r²SCAN+rVV10": -2, "range_over_the_functionals": [-5, 2]}}, "in_r²SCAN+rVV10": {"geometry": {"about": "A bond here is a distance within 0.4 Å of the sum of two covalent radii, or 0.3 Å with H.", "binding": "Its W is bonded to 1 O of the surface; 2 of its N are each bonded to 1 Ti of the surface.", "bonds_to_the_surface": {"adsorbate W (which had bonds to 4 N) to surface O (which had bonds to 2 Ti)": {"ang": [2.06], "bond_index_ICOBI": [0.45]}, "adsorbate N (which had bonds to 2 C and 1 W) to surface Ti (which had bonds to 5 O)": {"ang": [2.19, 2.35], "bond_index_ICOBI": [0.49, 0.38]}}, "height_of_its_lowest_N_over_the_outermost_O_ang": 1.45, "its_most_changed_bonds_free_and_adsorbed_ang": {"W–N": [[1.965, 2.251], [1.965, 2.207], [1.766, 1.751], [1.766, 1.752]], "C–N": [[1.45, 1.487], [1.45, 1.482], [1.45, 1.476], [1.451, 1.47]], "C–H": [[1.099, 1.087], [1.088, 1.097], [1.099, 1.091], [1.098, 1.092]]}, "largest_move_in_the_slab_but_for_H_ang": {"O": 0.31}, "shortest_distance_to_its_periodic_images_ang": 6.58}, "parts_of_the_energy_eV": {"straining_the_slab": 1.44, "straining_the_adsorbate": 2.44, "joining_the_two_in_those_shapes": -5.98}, "rVV10's_term_within_the_whole_eV": -1.11, "bader_charges_e": {"net_on_the_adsorbate's_atoms": 0.25, "at_its_closest_bonds_before_and_after": {"adsorbate W (which had bonds to 4 N)": [2.5, 2.54], "surface O (which had bonds to 2 Ti)": [-1.04, -1.22], "adsorbate N (which had bonds to 2 C and 1 W)": [-1.22, -1.19], "surface Ti (which had bonds to 5 O)": [2.3, 2.33]}}, "dipole_of_the_free_adsorbate_debye": 0.48, "shift_of_the_vacuum_level_on_adsorption_eV": -0.95, "other_relaxed_structures": [{"binding": "2 of its N are each bonded to 1 Ti of the surface; its W is bonded to 1 O of the surface.", "closest_bonds": ["adsorbate N (which had bonds to 2 C and 1 W) to surface Ti (which had bonds to 5 O), 2.20 Å", "adsorbate N (which had bonds to 2 C and 1 W) to surface Ti (which had bonds to 5 O), 2.21 Å"], "energy_from_the_same_zero_eV": -2.09}, {"binding": "1 of its N is bonded to 1 Ti of the surface.", "closest_bonds": ["adsorbate N (which had bonds to 2 C and 1 W) to surface Ti (which had bonds to 5 O), 2.32 Å"], "energy_from_the_same_zero_eV": -1.54}], "structure": {"about": "In Å, from the slab's nearest atom, with z along the outward normal.", "cell_ang": [[15.273, 0.0, 0.0], [-6.36, 12.664, 0.0], [0.0, 0.0, 37.0]], "adsorbate": ["W -0.65 0.52 1.88", "C -0.15 -1.03 5.44", "C 0.69 0.03 4.73", "C 2.16 -0.41 4.68", "C 0.56 1.36 5.49", "N 0.22 0.22 3.38", "H -0.04 -2.01 4.97", "H -1.21 -0.76 5.43", "H 0.17 -1.12 6.48", "H 2.77 0.34 4.19", "H 2.54 -0.57 5.69", "H 2.25 -1.35 4.12", "H -0.47 1.70 5.49", "H 1.18 2.13 5.04", "H 0.89 1.22 6.53", "C -3.57 2.85 3.19", "C -3.48 1.33 3.03", "C -3.42 0.66 4.40", "C -4.71 0.85 2.26", "N -2.28 1.02 2.28", "H -2.73 3.23 3.78", "H -3.57 3.34 2.22", "H -4.49 3.11 3.71", "H -3.38 -0.42 4.30", "H -2.54 1.00 4.95", "H -4.31 0.92 4.98", "H -4.89 1.48 1.39", "H -5.61 0.95 2.88", "H -4.63 -0.20 1.96", "C -0.23 3.55 2.20", "N 0.40 2.46 1.43", "C 1.78 2.29 1.95", "H -1.24 3.72 1.84", "H -0.27 3.30 3.27", "H 0.35 4.48 2.10", "H 2.22 1.36 1.60", "H 1.77 2.25 3.04", "H 2.44 3.11 1.64", "C -2.35 -2.17 2.03", "N -1.12 -1.59 1.46", "C 0.01 -2.42 1.92", "H -3.22 -1.60 1.71", "H -2.31 -2.17 3.12", "H -2.48 -3.21 1.69", "H 0.95 -2.07 1.50", "H -0.15 -3.47 1.62", "H 0.08 -2.38 3.01"], "nearest_atoms_of_the_slab": ["O 0.00 0.00 0.00", "Ti -1.17 -1.47 -0.72", "O -5.68 1.99 -0.74", "O 1.94 4.79 0.09", "Ti 0.83 3.52 -0.63", "O -0.04 -3.08 -0.78", "O 2.73 -2.82 -0.03", "O 2.02 1.98 -0.84", "Ti -3.93 1.11 -0.93", "O -2.87 2.34 -0.10", "O -0.88 4.50 -0.64", "O -2.88 -0.52 -0.67", "O -4.91 -2.78 -0.03", "O -2.10 -5.31 -0.04", "Ti 3.73 1.05 -0.93", "O 4.75 2.26 -0.02", "O -0.40 2.20 -1.53", "O -2.42 -2.85 -1.37", "Ti 1.67 -4.00 -0.93", "Ti -4.12 -1.90 -1.45", "O -5.65 4.78 -0.04", "O -5.25 -0.36 -1.44", "Ti -1.30 -4.45 -1.47", "O 2.40 -0.40 -1.43", "Ti -2.06 3.16 -1.52", "Ti 0.78 0.66 -1.58", "O -7.69 -0.27 -0.03", "Ti -6.92 0.62 -1.45"]}}, "orbital_levels_from_the_vacuum_eV": {"about": "A thin slab's edges differ from a thick crystal's, and may be those of either face. An empty level within 1.2 eV of the vacuum is left out.", "r²SCAN+rVV10": {"clean_slab_over_the_whole_zone": {"highest_filled": -7.74, "lowest_empty": -5.0}, "free_adsorbate": {"highest_filled": -4.67}, "with_the_adsorbate_on_the_mesh": {"highest_filled": -5.51, "lowest_empty": -4.05, "shares_of_those_on_the_adsorbate": [0.92, 0.0]}}, "HSE06": {"clean_slab_over_the_whole_zone": {"highest_filled": -8.47, "lowest_empty": -4.59}, "free_adsorbate": {"highest_filled": -5.24}, "with_the_adsorbate_on_the_mesh": {"highest_filled": -6.09, "lowest_empty": -3.67, "shares_of_those_on_the_adsorbate": [0.93, 0.0]}}}, "runs_below": "They are those on the slab with its adsorbate, and any that ran out of memory. The references' had like inputs, and are left out with their warnings. The first steps were stopped after six on purpose, which the DFT code can call a failure.", "run_times": ["relaxations with a learned potential, and not DFT (287 atoms): 49 s on one shared H100.", "search for poses with the learned potential PET-MAD-S 1.6.0 and D3 (287 atoms): 8,448 s on 16 vCPUs (AMD EPYC).", "run in the DFT code that needed more memory, 9 runs: 93 to 563 s each on 8 vCPUs (AMD EPYC).", "r²SCAN+rVV10 first steps from several poses in the DFT code, 3 runs (287 atoms): 497 to 811 s each on 16 vCPUs (AMD EPYC).", "r²SCAN+rVV10 relaxation, 5 runs (287 atoms): 267 to 930 s each on 16 vCPUs (AMD EPYC, Intel Xeon).", "r²SCAN+rVV10 single point (287 atoms): 1,454 s on 16 vCPUs (AMD EPYC).", "run in the DFT code that needed more memory, 2 runs: 418 to 1,402 s each on 16 vCPUs (AMD EPYC, Intel Xeon).", "r²SCAN+rVV10 single point, 2 runs (287 atoms): 419 to 567 s each on 32 vCPUs (AMD EPYC).", "rev-vdW-DF2 and RPBE single points (287 atoms): 269 s on 8 vCPUs (AMD EPYC).", "HSE06 single point (287 atoms): 39 s on one H200.", "ωB97M-V single point (287 atoms): 80 s on one H200."]}